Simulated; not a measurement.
{"formula": "Cu2Ga2Se3S", "space_group": "C2", "property": "point defect", "of": {"defect": "Ga on Cu's site"}, "method": {"name": "r²SCAN supercell at one k-point, searched from several starting structures in PBEsol, corrected for its size, and set against HSE06's band edges", "program": "VASP 6.6.1, with our DFT code for the band edges and the permittivity, and pydefect 0.10.1 for the correction", "known_error": "This sort of defect wasn't checked systematically, but donors' levels deeper than 0.1 eV were 0.4 eV from measured ones on average, and anion vacancies' 0.6 eV; formation energies were 0.5 eV off for Schottky and Frenkel pairs, nearly all in halides, and a like calculation of neutral oxygen vacancies was 0.8 eV off."}, "notes": ["Charges from +2 to 0 were calculated, in a supercell of 48 atoms whose images lie 10.3 Å apart. There, at one mean-value k-point, away from Γ, VASP relaxed ten defect structures with PBEsol, and then, with r²SCAN, the best at each charge that the defect held. A relaxation stops, often at its first step in the second functional, once it is predicted to gain under 4 meV more in the first or 8 meV in the second, and that gain is counted. One that runs out of steps may have up to 50 meV left. The size correction (after Kumagai and Oba) uses a static permittivity of 11.0 to 11.8 by axis.", "Only the nearest neighbours are listed, so longer bonds may be left out.", "The remaining notes are on the crystal's structure and ground state.", "r²SCAN puts Cu's and Ag's filled d levels too high, so such a compound's gap is typically 0.6 to 1.1 eV too narrow, and can close."], "caution": "Some of these results are doubtful; see the notes after them.", "values": {"host_band_gap_eV": 1.54, "stable_charges": [2, 0], "further_charges_may_be_stable": true, "transition_levels": [{"charges": "+2/0", "above_valence_band_eV": 1.16, "below_conduction_band_eV": 0.38}], "formation_energy_with_fermi_level_at_valence_band_top_eV": {"+2": -0.3, "0": 2.01}, "formation_energy_with_fermi_level_in_mid_gap_eV": 1.23, "growth_for_these_energies": {"favours_the_defect": "most", "chemical_potentials_from_elements_at_0_K_eV": {"Ga": -0.47, "Cu": 0.0}, "in_equilibrium_with": ["solid CuGaS₂ from the Materials Project", "solid GaSe from the Materials Project"]}, "opposite_growth": {"chemical_potentials_from_elements_at_0_K_eV": {"Ga": -1.34, "Cu": 0.0}, "in_equilibrium_with": ["solid CuGaS₂ from the Materials Project", "solid Cu₂GaSe₃ from OQMD"], "adds_to_formation_energy_eV": 0.87}}, "structure": {"cell": {"a": 12.236, "b": 5.542, "c": 5.526, "beta": 116.53}, "sites": [["Cu", "4c", 0.1177, 0, 0.8518], ["Ga", "4c", 0.1232, 0.4804, 0.3787], ["Se", "2a", 0, 0.7396, 0], ["Se", "4c", 0.2502, 0.735, 0.7568], ["S", "2b", 0, 0.2409, 0.5]], "relaxed_in": "r²SCAN", "starting_structure": "a calculated one from the Open Quantum Materials Database"}, "ground_state": {"method": "r²SCAN", "program": "our DFT code", "energy_above_hull_meV_per_atom": 4, "magnetic_order": "none"}, "notes_on_the_results": {"notes": ["Aligned by the mean electrostatic potential, HSE06's valence-band top lies 0.61 eV below r²SCAN's, and its conduction-band bottom 0.20 eV above r²SCAN's, whose gap is 0.73 eV with the supercell's settings. Unless it is said below, a deep level stays put while those edges move, so its depth changes by that edge's shift.", "The level (+2/0) takes more than one electron at once, but there the charge +1 lies 0.06 eV higher with its electron self-trapped (and its self-interaction taken out), so near that a negative U isn't shown.", "At a charge of +2, it has 1 S at 2.34 Å and 3 Se at 2.42 Å, where Cu had 1 S at 2.27 Å and 3 Se at 2.42 Å. At a charge of 0, it has 1 S at 2.50 Å, 1 Cu at 2.59 Å, 2 Se at 2.62 to 2.66 Å and 2 Ga at 2.91 Å, where Cu had 1 S at 2.27 Å and 3 Se at 2.42 Å (of which 1 Se is now 3.73 Å away), and lies 1.5 Å off the site.", "These energies put the crystal 4 meV per atom above its competing phases of other formulas, which is within the functional's error, so it is taken as level with them, which narrows the chemical potentials' range or fixes them.", "The following capture's numbers are only for information, and aren't settled, since one of its two states is never stable. At a charge of +1 the defect can capture a hole from the valence-band top, which frees 1.21 eV. The atoms then move, by 4.5 amu^½ Å in mass-weighted distance, and give 0.77 eV to phonons, so the emission peaks at 0.44 eV. Of that relaxation, 0.04 eV is the correction for the cell's size, mostly for the ions' polarisation beyond it. The motion and its forces are only those within the cell. By the forces that set off that motion, the phonons' mean energy is 23 meV, and so the Huang–Rhys factor is 34. That makes the band 0.31 eV wide at half its height in the cold, and 0.49 eV at 300 K. The two states' parabolas cross 0.06 eV up, which is the classical barrier to capture without light. Any error in HSE06's gap passes into these energies. This capture is at the level (+2/+1), 1.21 eV above the valence-band top and 0.32 eV below the conduction-band bottom. That isn't among the levels above, since the state at a charge of +1 misses being stable by 0.06 eV where it comes nearest. In that state the electron traps itself. 30% of its orbital is on one Ga, with 29% in all on three Se and 12% on one S nearby. The Ga's bond to S, of 2.34 Å, lengthens by 0.19 Å, and its 3 bonds to Se, of 2.42 Å, lengthen by 0.20 Å.", "No run was made at a negative charge, since the search stops where PBEsol shows no level of the defect's own for more electrons, so such a state isn't ruled out.", "With the Fermi level at the valence-band top, the formation energy is 0.91 eV at a charge of +1. By these runs that charge is never stable.", "With the Fermi level less than 0.15 eV above the valence-band top its energy is below zero, so it would form until it had pushed the Fermi level back."]}, "run_times": {"this_property": ["Our DFT code, r²SCAN single point (8 atoms, 60 k-points): 14 s on 4 vCPUs (AMD EPYC).", "Our DFT code, HSE06 single point (8 atoms, 5×5×5 k-mesh): 1.7 min on 16 vCPUs (AMD EPYC).", "Our DFT code, r²SCAN single point with band energies (8 atoms, 135 k-points, bands at 4 k-points): 16 s on 4 vCPUs (AMD EPYC).", "Our DFT code, r²SCAN DFPT Γ-point phonons, permittivity and Born charges with their ground state (8 atoms, 245 k-points, further k-points of its own for the field's response): 2.4 min on 16 vCPUs (AMD EPYC).", "pydefect, finite-size charge corrections, 14 runs: 1 to 4 s each on 4 vCPUs (AMD EPYC), summing to 40 s.", "Its runs, timed or not, include those on the perfect crystal, and any on an element, but not those behind its hull of competing phases."]}}